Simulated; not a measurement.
{"formula": "Hf3CSb", "space_group": "Cmcm", "property": "orbital make-up of the electronic states", "method": {"name": "r²SCAN, with Löwdin's projections of the states", "program": "our DFT code", "known_error": "In our tests on 61 crystals, our DFT code and VASP agreed within 0.05 eV on a centre and 1 point on a share nine times in ten, but another choice of orbitals often changes a share by 10 to 60% of itself, and typically moves a centre by 0.1 eV, or by 0.3 for an early metal's d and 0.7 for a metal's p."}, "notes": ["Our DFT code projects the states on free atoms' orbitals, made orthogonal by Löwdin's method, and our own script averages over energy, so counts and shares are approximate.", "A shell's centre is the mean energy of the middle 80% of its filled states, over all its element's atoms, and its marks are the means around their 10% and 90% points. Its count includes its share of the bonds, so a formally empty shell has one too.", "Energies are from the Fermi level, and states are counted down to −17 eV. A shell may have gaps between its marks, so its centre is a mean and needn't be a level. Weight in a distant band can pull a mark far out, and the centre too.", "Densities of states are of both spins, and are converged to about 5%, except beside narrow peaks and in dips. Those at the Fermi level are averaged over about 0.1 eV, so beside a steep edge they take in its tail.", "The rest of the states lies in shells that aren't named, such as most elements' outer s, or in no orbital, as between the atoms. Most metals' empty p shells aren't projected on, so their neighbours' counts and shares take in part of that weight.", "These states are calculated without spin–orbit coupling, which would split Hf 5d and Sb 5p."], "values": {"filled_shells": {"Hf 5d": {"electrons_per_atom": 3.1, "centre_eV": -2.64, "lower_mark_eV": null, "upper_mark_eV": -0.5}, "C 2p": {"electrons_per_atom": 3.3, "centre_eV": -3.61, "lower_mark_eV": -5.4, "upper_mark_eV": -2.4}, "Sb 5s": {"electrons_per_atom": 1.4, "centre_eV": -10.65, "lower_mark_eV": -11.7, "upper_mark_eV": -7.6}, "Sb 5p": {"electrons_per_atom": 3.6, "centre_eV": -4.03, "lower_mark_eV": -5.9, "upper_mark_eV": -1.9}}, "states_at_the_fermi_level_per_eV_per_atom": 0.4, "mean_states_per_eV_per_atom_in_ranges_from_the_fermi_level": {"−1.5 to 0 eV": 0.56, "−0.3 to 0 eV": 0.47, "0 to 0.3 eV": 0.36, "0 to 1.5 eV": 0.42}, "shares_at_the_fermi_level_percent": {"Hf 5d": 83, "Sb 5p": 5, "C 2p": 4, "Sb 5s": 1, "the rest": 7}, "states_at_the_fermi_level_per_eV_per_atom_of_its_element": {"Hf 5d": 0.55, "C 2p": 0.08, "Sb 5s": 0.011, "Sb 5p": 0.11}}, "structure": {"cell": {"a": 3.525, "b": 11.49, "c": 8.88}, "sites": [["Hf", "4c", 0, 0.046, 0.25], ["Hf", "8f", 0, 0.3751, 0.0488], ["C", "4a", 0, 0, 0], ["Sb", "4c", 0, 0.7459, 0.25]], "relaxed_in": "r²SCAN", "starting_structure": "a calculated one from the Alexandria database"}, "ground_state": {"method": "r²SCAN", "program": "our DFT code", "energy_above_hull_meV_per_atom": 0, "magnetic_order": "none"}, "notes_on_the_results": {"notes": ["Part of Hf 5d lies far down, among the s bands, which pull its lower mark down to −7.8 eV, so that isn't given as a value.", "Within 1.5 eV of the Fermi level the density of states, per eV and atom and averaged over about 0.1 eV, is highest (0.90) at the lower end of that range. Within 1.5 eV of the Fermi level it is lowest (0.31) at +0.40 eV."]}, "run_times": {"this_property": ["Our DFT code, r²SCAN single point with density of states (10 atoms, 484 k-points, 2,888-point k-mesh for the density of states): 53 s on 16 vCPUs (AMD EPYC)."]}}